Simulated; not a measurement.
{"formula": "AgCl", "space_group": "Fm-3m", "property": "the electronic and static permittivities, Born charges and optical vibrations at Γ", "method": {"name": "the dielectric response, starting from the crystal as relaxed in revPBE", "program": "our DFT code", "run_in": "revPBE", "as_run": ["Our DFT code calculated the response to a field and the vibrations at Γ by perturbation theory in revPBE, for the relaxed crystal."], "by_quantity": ["birefringence: revPBE, of the electrons alone, at long wavelengths; in size", "refractive index: revPBE, of the electrons alone, at long wavelengths"], "in_general": "Perturbation theory gives the electronic permittivity and, except in most magnets, the Born charges. Where it can't take the ground state's functional, another stands in. Harmonic vibrations give the ions' part. Against measurements, r²SCAN's electronic permittivity was typically 5% off (HSE06's 2%), at worst 31% high or 66% low, and the top frequency 3%. Across 120 crystals, r²SCAN's static permittivity was typically 4% off below 20, and 21% above. Our DFT code gives the electrons' response and force constants. A repeat uses VASP. Our own scripts take slopes where runs give only forces or Berry phases, impose symmetry and sum rules, find the modes, and apply Gonze and Lee's formulas."}, "notes": ["Our DFT code calculated the response to a field and the vibrations at Γ by perturbation theory in revPBE, for the relaxed crystal."], "values": {"electronic_permittivity": 4.65, "static_permittivity": 21.9, "refractive_index": 2.157, "birefringence": 0, "lowest_optical_vibration_at_Γ_in_cm⁻¹": 70, "highest_vibration_at_Γ_without_the_longitudinal_shift_in_cm⁻¹": 70, "highest_vibration_at_Γ_with_the_longitudinal_shift_in_cm⁻¹": 153}, "structure": {"cell": {"a": 5.722}, "sites": [["Ag", "4a", 0, 0, 0], ["Cl", "4b", 0.5, 0.5, 0.5]], "relaxed_in": "revPBE", "starting_structure": "a measured one from the Crystallography Open Database"}, "notes_on_the_results": {"notes": ["Electronic permittivity ε∞, with the ions held: 4.65. Well below the gap and above the vibrations, the mean gives a refractive index of 2.157.", "Born charges in e, as means over directions: Ag +1.47, Cl −1.47.", "Static permittivity, with the ions free and the cell held: 21.9. The ions' part comes from the vibration at 70 cm⁻¹, whose kinetic energy is 75% Cl and 25% Ag.", "Optical vibrations at Γ, without the longitudinal shift, in cm⁻¹: 70* (×3). Those marked * are infrared-active. With the field that a long polar wave brings, the highest frequency in any direction is 153 cm⁻¹."]}, "run_times": {"this_calculation": ["Our DFT code, revPBE DFPT Γ-point phonons, permittivity and Born charges with their ground state (2 atoms, 7×7×7 k-mesh, 8×8×8 k-mesh for the field's response in a reduced basis): 24 s on 4 vCPUs (Intel Xeon)."]}}